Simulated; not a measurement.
{"formula": "Ag2InAlSe4", "space_group": "I-4", "property": "point defect", "of": {"defect": "Sn on In's site"}, "method": {"name": "HSE06 supercell at one k-point, with the atoms held where r²SCAN+rVV10 left them after a search in PBEsol, and corrected for its size", "program": "VASP 6.6.1, with our DFT code for the band gap and the permittivities, and pydefect 0.10.1 for the correction", "known_error": "Twenty donors' levels were 0.13 eV from measured ones on average, but the eight deeper than 0.1 eV were 0.3 off and the worst 1.2."}, "notes": ["Charges from +1 to −1 were calculated, in a supercell of 48 atoms whose images lie 11.1 Å apart. There, at one mean-value k-point, away from Γ, VASP relaxed eight defect structures with PBEsol, and then, with r²SCAN+rVV10, the best at each charge that the defect held. A relaxation stops, often at its first step in the second functional, once it is predicted to gain under 4 meV more in the first or 8 meV in the second, and that gain is counted. One that runs out of steps may have up to 50 meV left. The size correction (after Kumagai and Oba) uses a static permittivity of 9.6 to 9.7 by axis.", "Only the nearest neighbours are listed, so longer bonds may be left out.", "The remaining notes are on the crystal's structure and ground state.", "r²SCAN+rVV10 puts Cu's and Ag's filled d levels too high, so such a compound's gap is typically 0.6 to 1.1 eV too narrow, and can close."], "structure": {"cell": {"a": 6.051, "c": 11.316}, "sites": [["Ag", "2a", 0, 0, 0], ["Ag", "2c", 0, 0.5, 0.25], ["In", "2b", 0, 0, 0.5], ["Al", "2d", 0, 0.5, 0.75], ["Se", "8g", 0.2292, 0.2652, 0.632]], "relaxed_in": "r²SCAN+rVV10", "starting_structure": "a calculated one from the Materials Project"}, "values": {"host_band_gap_eV": 1.61, "stable_charges": [1, 0], "transition_levels": [{"charges": "+1/0", "above_valence_band_eV": 1.44, "below_conduction_band_eV": 0.17}]}, "ground_state": {"method": "r²SCAN+rVV10", "program": "our DFT code", "energy_above_hull_meV_per_atom": 1, "magnetic_order": "none"}, "notes_on_the_results": {"notes": ["VASP then ran HSE06 on three of the defect's structures and on the perfect cell, with the atoms held. Those are the states that were stable in r²SCAN or might become so, and the hybrid hasn't tested any other charge. The valence-band top is the perfect cell's highest level, moved by r²SCAN's step from its k-point to the true top, and the gap of 1.6 eV is HSE06's by our DFT code.", "As the Fermi level rises through the gap, the defect's charge goes from +1 to 0. (+1/0) lies 1.44 eV above the valence-band top and 0.17 eV below the conduction-band bottom. No negative state was found to be stable in the gap (though the crossing (0/−1) lies only 0.06 eV inside the conduction band).", "Counting from the valence-band top, the study from r²SCAN+rVV10's energies, in the same gap, has (+1/0) at 1.30 eV; (0/−1) at 1.49 eV.", "At a charge of +1, it has 4 Se at 2.57 Å, where In had 4 Se at 2.59 Å. At a charge of 0, with one unpaired electron and 85% of the atoms' spin on one Sn and four Se, it has 4 Se at 2.69 Å, where In had 4 Se at 2.59 Å."]}, "run_times": {"this_property": ["Our DFT code, r²SCAN single point, 2 runs (8 atoms): 12 s (200 k-points) and 14 s (4×4×4 k-mesh) on 4 vCPUs.", "Our DFT code, r²SCAN single point with band energies, 3 runs (8 atoms): from 7 s (5×5×5 k-mesh, bands at 4 k-points) to 13 s (4×4×4 k-mesh, bands at 3 k-points) on 4 vCPUs, summing to 31 s.", "Our DFT code, HSE06 single point with band energies (8 atoms, 75 k-points, bands at 2 k-points): 43 s on 16 vCPUs (AMD EPYC).", "Our DFT code, r²SCAN DFPT Γ-point phonons, permittivity and Born charges with their ground state (8 atoms, 5×5×5 k-mesh, 8×8×8 k-mesh for the density and further k-points of its own for the field's response): 3.4 min on 4 vCPUs (AMD EPYC).", "pydefect, finite-size charge corrections, 14 runs: 2 to 3 s each on 4 vCPUs, summing to 31 s.", "Its runs, timed or not, include those on the perfect crystal, and the semilocal search for the defect's structures."]}}